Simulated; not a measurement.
{"property": "how strain changes a point defect's energies", "host": "orthorhombic NiSi", "formula": "NiSi", "defect": "Sn on a site of Ni", "symbol": "Sn_Ni", "method": "Plane-wave PAW DFT, in a supercell of 96 sites with 4×4×4 k-points, Methfessel–Paxton smearing of 0.2 eV and the defect's own symmetry, at 0 K and without vibrations, dispersion or spin–orbit coupling. It started on that site and was rattled and relaxed, and no other site was searched. PBEsol relaxed the atoms to 0.005 eV/Å without strain, and to 0.01 at each strain of the series. r²SCAN and RPBE each moved the atoms again, without strain. Each method has its own lattice and elastic constants, and its cutoff's middle is 390 eV in PBEsol, 570 eV in r²SCAN and 390 eV in RPBE. Each relaxed cell was searched for lower electronic states of that symmetry. A strained one starts from the unstrained structure and magnetic order, so another form may come lower under strain. Dipoles come from the stress less the perfect supercell's, averaged over the defect's own symmetry.", "known_error": "On about 4×4×4 k-points the main method (PBEsol, or RPBE in Fe, Co and Ni) missed 63 measured volumes of solutes and vacancies in elemental metals by just over 25% of their mean size on average, with every clear sign right, which narrowly fails a mark that was set beforehand. It was worst in iron and for both vacancies that were checked, whose contractions came out about twice the measured ones. No compound was checked. The series' departures from straight lines depend on the k-mesh, and are unsure.", "definitions": "Strain and stress are positive in tension. The conventional cell's a lies along x and its b in the plane of x and y, and tensors are listed as xx, yy, zz, yz, xz and xy. The elastic dipole is minus the formation energy's slope in the strain, with the atoms' chemical potentials fixed. The relaxation volume is that energy's slope in the pressure, where 1 Å³ is 6.24 meV/GPa. It's the crystal's change of volume at a fixed number of sites. An atom's listed neighbours are only its nearest, and may leave out bonds that are over about a tenth longer. Under biaxial strain the crystal is a film on the named plane with a free face, and under uniaxial stress a bar along the named direction with free sides, both by linear elasticity.", "notes": ["In this host the slopes under biaxial strain or uniaxial stress depend on the k-mesh, and are rough. In four repeats on a finer k-mesh in this host, a slope under biaxial strain or uniaxial stress moved by 12 to 43% of its record's largest."], "host_crystal": {"space_group": "Pnma", "a_b_c_Å": {"PBEsol": [5.099, 3.359, 5.511], "r²SCAN": [5.111, 3.345, 5.568], "RPBE": [5.213, 3.378, 5.667]}, "volume_per_atom_Å3": {"PBEsol": 11.8, "r²SCAN": 11.9, "RPBE": 12.48}, "bulk_modulus_GPa": {"PBEsol": 182, "r²SCAN": 179, "RPBE": 156}, "elastic_constants_in_PBEsol_GPa": {"C11": 294, "C12": 178, "C13": 100, "C22": 244, "C23": 165, "C33": 246, "C44": 119, "C55": 142, "C66": 141}}, "structure_in_PBEsol": {"point_group_within_0.04_Å": "m", "in_words": "One Sn has 6 Si at 2.54 to 2.73 Å and 4 Ni at 2.60 to 2.67 Å, and lies on a site of Ni, which in the perfect crystal has 6 neighbours at a mean 2.33 Å. The host's other largest moves are Si by 0.34 Å and Si by 0.31 Å.", "nearest_atoms_Å": ["Sn 0.00 0.00 0.00", "Si -1.88 0.00 -1.72", "Si -1.02 -1.89 1.43", "Si -1.02 1.89 1.43", "Ni 2.51 0.00 0.69", "Ni -2.54 0.00 0.70", "Si 1.76 1.85 -0.63", "Si 1.76 -1.85 -0.63", "Ni -0.07 1.69 -2.07", "Ni -0.07 -1.69 -2.07", "Si 1.01 0.00 2.53"]}, "Bader_charges_and_volumes_in_PBEsol": "Sn +0.29 e and 16.4 Å³; the perfect host's Ni -0.57 e and 12.2 Å³; the perfect host's Si +0.57 e and 11.4 Å³", "elastic_dipole_eV": {"PBEsol": [20.3, 22.4, 14.7, 0.0, -1.2, 0.0], "r²SCAN": [20.5, 23.1, 15.0, 0.0, -1.2, 0.0], "RPBE": [18.5, 21.0, 13.8, 0.0, -1.0, 0.0]}, "relaxation_volume_Å3": {"PBEsol": 15.7, "r²SCAN": 16.6, "RPBE": 17.5}, "slopes_of_the_formation_energy": {"meV_per_%_of_biaxial_strain": {"(0 0 1)": {"PBEsol": -269, "r²SCAN": -288, "RPBE": -257}}, "meV_per_%_of_strain_under_uniaxial_stress": {"[1 0 0]": {"PBEsol": -39, "r²SCAN": -39, "RPBE": -25}}}, "agreement_of_the_methods": "Each of the defect's volumes and slopes has 3 methods. Of the 3 that aren't close to zero, they agree on every sign, and their range is a median 11% of the largest size.", "series_in_PBEsol": {"hydrostatic_pressure": {"volume_change_%": [-1.5, 0.0, 1.5], "pressure_GPa": [2.82, 0.0, -2.63], "defect": {"change_in_formation_energy_meV": [272, 0, -264], "mean_distance_from_Sn_to_its_6_nearest_Si_Å": [2.599, 2.613, 2.627]}}, "biaxial_strain_on_(0 0 1)": {"strain_%": [-2.0, -1.0, 0.0, 1.0, 2.0], "stress_GPa": [-6.68, -3.2, 0.0, 2.91, 5.59], "volume_change_per_unit_strain": 0.92, "defect": {"change_in_formation_energy_meV": [493, 260, 0, -268, -510], "mean_distance_from_Sn_to_its_6_nearest_Si_Å": [2.589, 2.601, 2.613, 2.626, 2.638]}}, "uniaxial_stress_along_[1 0 0]": {"strain_%": [-1.0, 0.0, 1.0], "stress_GPa": [-1.74, 0.0, 1.46], "volume_change_per_unit_strain": 0.32, "defect": {"change_in_formation_energy_meV": [40, 0, -41], "mean_distance_from_Sn_to_its_6_nearest_Si_Å": [2.61, 2.613, 2.616]}}}, "run_times": ["PBEsol relaxation, in the DFT code (96 atoms): 15 s on 32 vCPUs (AMD EPYC).", "PBEsol relaxation and search for lower states of the perfect supercell, in the DFT code (96 atoms): 40 s on 32 vCPUs (AMD EPYC).", "PBEsol relaxation and search for lower states, in the DFT code (96 atoms): 163 s on 32 vCPUs (Intel Xeon).", "PBEsol relaxations and searches for lower states under strain of the perfect supercell, in the DFT code, 3 runs (96 atoms): 86 to 167 s each on 32 vCPUs (AMD EPYC).", "PBEsol relaxations and searches for lower states under strain, in the DFT code, 3 runs (96 atoms): 231 to 500 s each on 32 vCPUs (AMD EPYC, Intel Xeon).", "r²SCAN relaxation and search for lower states of the perfect supercell, in the DFT code (96 atoms): 93 s on 32 vCPUs (AMD EPYC).", "r²SCAN relaxation and search for lower states, in the DFT code (96 atoms): 253 s on 32 vCPUs (AMD EPYC).", "RPBE relaxation and search for lower states of the perfect supercell, in the DFT code (96 atoms): 44 s on 32 vCPUs (AMD EPYC).", "RPBE relaxation and search for lower states, in the DFT code (96 atoms): 272 s on 32 vCPUs (AMD EPYC)."]}